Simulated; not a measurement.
{"film": "amorphous In–Ga–Zn oxide (In:Ga:Zn = 1:3:6)", "defect": "one added H", "series": "Added H atoms in amorphous In–Ga–Zn oxide (In:Ga:Zn = 1:3:6), from site to site", "method": "Plane-wave PAW DFT in our DFT code, at the one k-point (¼, ¼, ¼) and at the film's own fixed lattice. r²SCAN found the structures, with the middle of a smooth cutoff at 330 eV in the searches and then at 540 eV. HSE06, DD-PBE0 and HISS are single points at those structures, at 510 eV. DD-PBE0 has 1/ε∞ = 0.288 of exact exchange, by the film's calculated ε∞, and HISS is a double range-separated hybrid. An even number of electrons was relaxed without spin, and then tested for a lower magnetic state in r²SCAN, but in the hybrids only at saddles with a narrow gap. \"HSE06, relaxed\" is no single point, but has each structure converged again in HSE06. At each charge DFT relaxed starting structures about the site, and for a full shell that stayed there a learned potential proposed more. The lowest form at the site was taken, which needn't be the lowest in the cell. Where hops were searched, it then settled, step by step, into any lower minimum that it reaches with its electrons kept, either over less than 0.2 eV or, if that minimum is no hop away, by a way no higher than its lowest hop. Values are for the settled form unless they say otherwise. H was searched throughout one sphere, of radius 3.5 Å about an O, so its forms lie at different places. At +1 it's a hydroxyl. At −1 it was searched as H⁻ on metal, and separately as a hydroxyl beside two electrons that metals trap within 4.2 Å of the H, and a level takes the lower of those in each method unless it says otherwise. That second search mostly began by drawing two metals together as the O between them made way. It had no learned potential, hops or settling, so how fast its form arises is unknown, and charge 0 wasn't started from it. A formation energy has the Fermi level at the conduction edge, counts O from ½O₂ and H from ½H₂ at rest, and has Kumagai and Oba's correction for a charge's images. A level (q/q′) is the Fermi level at which those charges tie. Levels are counted from the same method's conduction edge in the perfect cell, with its atoms at rest, so a negative one is in the gap and a positive one in the band. That edge is at Γ, from a 2×2×2 mesh. Electrons that spread over more than a quarter of the atoms are the band's, and give no value. Atoms' shares and charges, lengths and harmonic wavenumbers are r²SCAN's. A free energy adds the ideal gas and three modes for each atom that comes or goes, and no other change in the film's vibrations or edges. To see whether the glass itself had relaxed, each full shell's form was undone, with any missing O put back in the best of up to 25 holes. A form one hop away wasn't, and may include such a gain. It's the end of one of the lowest few hops, and others may end lower. In, Ga and Zn count as bonded to O within 2.65, 2.35 and 2.5 Å, and to H within 2.45, 2.2 and 2.25. A bond to O is broken or made if it passes that by 0.15 Å on both sides. Coordinates are in Å from the O, the vacant site, the H or the middle of two H.", "film's_making": "The film is modelled by 8 cubic, periodic and stoichiometric cells of 154 atoms, with no surface and no hydrogen of their own. A learned potential cooled each from a melt, at 10 K/ps from 1,900 to 700 K, at no pressure. r²SCAN relaxed the cells to zero pressure, though a cube keeps a shear stress of about 1 GPa, and aged them: it put a vacancy (neutral, and +2) or a proton at each O, or a hydride beside each metal atom, relaxed, undid that and relaxed again, and kept any form that was over 0.04 eV lower with no O–O or metal–metal bond. A wider search can still find lower ones. A sputtered or ALD film isn't made so, and its structure may differ.", "known_errors": "At 34 sites r²SCAN's search was repeated with twice the effort and another seed. Of their 60 forms, 49 kept their energy within 0.05 eV. Seven came out lower, by up to 0.4 eV (about 30% of r²SCAN's gap), and four higher, by up to 0.75. Forms in five compositions were relaxed again in cells eight times as large, in r²SCAN at the lower cutoff and with no new search. Some bare vacancies then gave their electrons to the band, and fell by 0.4 to 1.5 eV (30% of r²SCAN's gap or more), so the small cell can hold forms that a film wouldn't. They were all three neutral ones whose filled level lay within 0.3 eV of the conduction edge, three of 13 from there to 0.7, and seven of nine at +1 within 0.6, but none of 13 deeper forms. With electrons kept at the defect, 39 levels moved by 0.05 eV (root mean square; 4% of that gap), and 81 formation energies by 0.06, but 20 others, in which more than five atoms move over 0.5 Å, by 0.18 (15%). At the same structures, 16 r²SCAN levels differed in VASP by 0.04 eV, and 40 formation energies by 0.07 (root mean squares; 3 and 5% of the gap). From each method's conduction edge, 29 levels lay on average 0.57 eV higher in r²SCAN than in the RPA with G₀W₀'s edge, and 0.40 higher in HSE06 (19 and 14% of G₀W₀'s gap). DD-PBE0's and HISS's differed from the RPA's by 2 and 5% of it (root mean squares), though their gaps are 17% wider. Those tests were made before the hydroxyl was searched at −1. With about twice the starts its energy stayed within 0.05 eV at 17 of 24 sites, fell at six, by up to 0.3 eV (about 25% of r²SCAN's gap), and rose at one, by 0.4. A site then also starts from the whole cell's other minima, which lowered about one in eight, by a median of 0.3 eV and up to 1.2. Others may be missed by as much. In cells eight times as large, 20 forms with two electrons trapped beside one H were relaxed again too. Five of the nine whose filled level lay over r²SCAN's conduction edge or within 0.3 eV of it gave them to the band, but none of 11 deeper ones. With their electrons kept, their levels moved by 0.05 eV (root mean square; 3% of r²SCAN's gap). With the hydroxyl, 13 r²SCAN levels differed in VASP by 0.02 eV (2% of the gap), and 11 lay on average 0.57 eV over the RPA's, HSE06's 0.36 over, DD-PBE0's 0.04 under and HISS's 0.06 over (19, 12, 1 and 2% of G₀W₀'s gap). The correction for images puts its whole charge at the H, which by a model of two point charges lowers its level by about 0.02 eV.", "lab_check": "We found no measured thermodynamic level or formation energy of this defect in an amorphous film, so those and their trends with composition are unchecked. r²SCAN and HSE06 make H a shallow donor in crystalline ZnO, In₂O₃ and β-Ga₂O₃, as H or muonium is observed to be, while DD-PBE0 and HISS put its (+1/−1) level 0.3 eV under β-Ga₂O₃'s conduction edge. In dense amorphous InGaZnO₄ each method makes the lowest H⁺ stabler than the lowest H⁻ up to the conduction edge, in all eight cells, and in HSE06 no neutral atom was stable at any of 58 sites, as measured carriers and muons imply. A hydroxyl beside two trapped electrons, which was searched after that check, is stabler than the cell's lowest H⁺ at the edge in one of them in DD-PBE0 and HISS, and in none in r²SCAN or HSE06. With no bar set, H⁻'s filled level there (at the 50 or so sites where it stood out from the valence band) was on average 27% shallower in HSE06 than a measured state that grows with H but may be OH's, and 3 to 6% deeper in HISS and DD-PBE0. Five of hydrogen's harmonic wavenumbers in crystalline ZnO and In₂O₃ were 5.3% from measured ones in r²SCAN (root mean square, with the stretches' anharmonicity taken out), which just misses our bar of 5%. HSE06's gap of amorphous InGaZnO₄ is 21% under measured ones, and DD-PBE0's and HISS's are 8 to 9% over.", "cell": {"atoms": "In7 Ga21 Zn42 O84", "side_Å": 12.53, "film's_density_g/cm³": 5.44}, "site": "cell 1, site 88, an O that was chosen at random, apart from its cell's others", "cell's_gap_eV": {"r²SCAN": 1.19, "HSE06": 2.36, "DD-PBE0": 3.43, "HISS": 3.23, "HSE06, relaxed": 2.4}, "calculated_static_permittivity_in_the_correction": 11.7, "charges": [{"charge": "+1", "starting_structures": "58, of which 17 went to another place or bonding", "hydrogen_is": "a hydroxyl", "hydrogen": [{"nearest_O_Å": 0.994, "next_O_Å": 1.78, "between_those_O_Å": 2.74, "nearest_O's_metals": "Zn at 1.94 Å (3 O), Zn at 2.01 Å (4 O), Zn at 2.15 Å (4 O)", "Bader_charge_e": 0.62}], "from_the_chosen_site_Å": 3.48, "film's_change": {"furthest_move": "Zn by 0.25 Å"}, "atoms_within_3.5_Å_xyz": "H 0.00 0.00 0.00; O -0.32 -0.61 -0.72; O 0.57 0.64 1.56; Zn 1.11 -2.02 -0.83; Zn -0.09 -1.00 2.26; Zn -1.08 0.37 -2.21; Zn -2.27 -1.34 -0.17; Ga -0.03 2.41 1.46; O -1.60 -1.96 1.55; O -1.62 2.07 -1.84; O 1.00 -3.09 0.75", "H's_wavenumbers_cm⁻¹": [3169, 1108, 968], "formation_energy_eV": {"r²SCAN": -0.65, "HSE06": -0.44, "DD-PBE0": 0.0, "HISS": -0.09, "HSE06, relaxed": -0.41}, "of_which_the_images'_correction_in_r²SCAN_eV": 0.13, "to_add_for_a_free_energy_eV": {"for its H, against 0.05 bar of H₂": {"100 °C": 0.44}}}, {"charge": "0", "searched_without": "any start from the hydroxyl beside trapped electrons, which with one electron may be a form too, and the lowest", "starting_structures": "2, of which 1 gave electrons to the conduction band", "hydrogen_is": "H on metal", "hydrogen": [{"nearest_O_Å": 2.424, "its_metals": "Zn at 1.74 Å (3 O), Zn at 1.75 Å (3 O)", "Bader_charge_e": -0.23}], "from_the_chosen_site_Å": 4.11, "film's_change": {"furthest_move": "O by 0.33 Å"}, "formation_energy_eV": {"r²SCAN": 1.85, "HSE06": 2.29, "DD-PBE0": 2.35, "HISS": 2.42}}, {"charge": "−1", "searched_as": "H⁻ on metal", "starting_structures": "45, of which 14 went to another place or bonding, 2 gave electrons to the conduction band and 1 trapped their charge elsewhere in the film", "hydrogen_is": "H on metal", "hydrogen": [{"nearest_O_Å": 2.536, "its_metals": "Zn at 1.69 Å (3 O), Zn at 1.70 Å (3 O)", "Bader_charge_e": -0.45}], "from_the_chosen_site_Å": 4.67, "film's_change": {"furthest_move": "Zn by 0.63 Å", "move_over_0.5_Å": "1 Zn", "bonds_broken": "1 Zn–O"}, "atoms_within_3.5_Å_xyz": "H 0.00 0.00 0.00; Zn 0.81 -1.08 -1.02; Zn 0.82 0.65 1.34; O -0.37 -0.33 2.49; O -0.52 2.22 -1.17; Ga -1.78 -0.99 1.60; O -2.63 -0.23 0.13; O 1.90 0.31 -1.84; Zn -2.14 0.70 -1.49; O 1.75 -2.36 0.25; O -0.47 -2.37 -1.76; O 2.76 0.46 1.17; Ga 1.18 1.99 -1.98; O 0.90 2.59 1.67; O -1.56 -2.69 0.96; Zn -2.30 -2.17 -0.99; Zn -0.73 3.30 0.76", "H's_wavenumbers_cm⁻¹": [1494, 1050, 720], "highest_filled_Kohn–Sham_level_with_over_8%_on_H,_where_near_or_over_the_valence_edge_eV": {"r²SCAN": -1.06, "HSE06": -2.12, "DD-PBE0": -3.16, "HISS": -2.91, "HSE06, relaxed": -2.16}, "formation_energy_eV": {"r²SCAN": 0.77, "HSE06": 0.59, "DD-PBE0": 0.14, "HISS": 0.22, "HSE06, relaxed": 0.55}, "of_which_the_images'_correction_in_r²SCAN_eV": 0.12, "to_add_for_a_free_energy_eV": {"for its H, against 0.05 bar of H₂": {"100 °C": 0.32, "250 °C": 0.44}}}, {"charge": "−1", "searched_as": "a hydroxyl beside two trapped electrons", "starting_structures": "85, of which 13 went to another place or bonding, 14 gave electrons to the conduction band and 2 trapped their charge elsewhere in the film", "hydrogen_is": "a hydroxyl", "hydrogen": [{"nearest_O_Å": 0.979, "next_O_Å": 1.92, "between_those_O_Å": 2.85, "nearest_O's_metals": "Zn at 1.94 Å (4 O), Zn at 2.07 Å (3 O), Ga at 2.34 Å (5 O)", "Bader_charge_e": 0.6}], "trapped_electrons": {"of_the_highest_filled_level": "Zn with 3 O has 20% (and gains 0.47 e), Zn with 3 O has 20% (and gains 0.40 e)", "closest_of_those_metals": "Zn–Zn at 2.34 Å, against 2.79 in the perfect film"}, "from_the_chosen_site_Å": 3.38, "film's_change": {"furthest_move": "O by 1.60 Å", "move_over_0.5_Å": "1 O", "bonds_broken": "2 Zn–O"}, "atoms_within_3.5_Å_xyz": "H 0.00 0.00 0.00; O -0.12 -0.42 -0.88; O -0.31 0.34 1.86; Zn 0.10 -2.33 -0.59; Zn -2.09 -0.13 -1.40; O 2.42 0.80 -0.75; Ga 1.99 -0.59 -1.89; Ga -0.98 2.07 1.72; Zn -1.13 -1.29 2.35; O 2.02 -2.30 -1.18; Zn 1.35 0.85 2.90; O -1.14 3.13 0.25; O 0.44 2.41 -2.34", "H's_wavenumbers_cm⁻¹": [3475, 1012, 772], "trapped_electrons'_Kohn–Sham_level_eV": {"r²SCAN": 0.27, "HSE06": -0.07, "DD-PBE0": -0.88, "HISS": -0.29, "HSE06, relaxed": -0.33}, "formation_energy_eV": {"r²SCAN": 0.51, "HSE06": 0.47, "DD-PBE0": 0.1, "HISS": 0.36, "HSE06, relaxed": 0.38}, "of_which_the_images'_correction_in_r²SCAN_eV": 0.09, "to_add_for_a_free_energy_eV": {"for its H, against 0.05 bar of H₂": {"100 °C": 0.44}}, "relaxed_at_+1,_in_r²SCAN_at_the_lower_cutoff": {"over_the_form_given_at_+1_eV": 0.0, "film's_furthest_atom_from_its_first_place_Å": 0.25}}], "level_(+1/−1)_from_the_conduction_edge_eV": {"r²SCAN": 0.58, "HSE06": 0.45, "DD-PBE0": 0.05, "HISS": 0.16, "HSE06, relaxed": 0.4}, "that_level_with_each_form_at_−1_eV": {"searched as H⁻ on metal": {"r²SCAN": 0.71, "HSE06": 0.52, "DD-PBE0": 0.07, "HISS": 0.16, "HSE06, relaxed": 0.48}, "searched as a hydroxyl beside two trapped electrons": {"r²SCAN": 0.58, "HSE06": 0.45, "DD-PBE0": 0.05, "HISS": 0.23, "HSE06, relaxed": 0.4}}, "stable_charge_at_the_conduction_edge,_before_any_hop": {"r²SCAN": "+1", "HSE06": "+1", "DD-PBE0": "+1", "HISS": "+1", "HSE06, relaxed": "+1"}, "those_methods_agree_on_it": true, "repeats": [{"method": "r²SCAN in VASP 6.6.1, with its usual PAW potentials (In_d, Ga_d, Zn, O and H), at 600 eV and at the same k-point and structures. Where a filled level lies within 0.5 eV of the conduction edge, the lower of a singlet and a triplet is taken. A charged cell's PBEsol start warns of BRMIX, as it begins from neutral atoms. The gases, the alignment, the gap and the edge are VASP's own, the last two from a run at Γ alone.", "cell's_gap_eV": 1.14, "formation_energy_by_charge,_with_the_first_form_at_−1_eV": {"+1": -0.65, "−1": 0.76}, "level_(+1/−1)_with_the_first_form_at_−1,_from_the_conduction_edge_eV": 0.7}], "notes": ["At charge 0, relaxing in HSE06 led to another structure, with a move of 0.5 Å, so that has no value.", "In the first form at −1, it settled outside the places or the bonding that were searched, and the values are for where it went.", "In the first form at −1, a start whose charge was trapped further off, and so doesn't count as this defect's, lay 0.9 eV lower in the search.", "In the second form at −1, in r²SCAN, HSE06 and HISS, the highest filled level lies over the conduction edge or within 0.3 eV of it, so in a larger cell the band may take its electrons.", "In the second form at −1, a start whose charge was trapped further off, and so doesn't count as this defect's, lay 0.1 eV lower in the search."], "note_on_the_runs": "A run of rough relaxations has up to four, with the time of all and the steps of the longest.", "run_times": ["rough r²SCAN relaxations of a search, in our DFT code, 29 runs (154 to 155 atoms): 35 to 509 s each on 8 vCPUs (AMD EPYC).", "relaxations with a learned potential, and not DFT, 2 runs (155 atoms): 5 to 6 s each on one shared H100.", "rough r²SCAN relaxations of a search, in our DFT code, 28 runs (154 to 155 atoms): 102 to 1,852 s each on 4 vCPUs (AMD EPYC, Intel Xeon).", "r²SCAN relaxation and single point, in our DFT code, 4 runs (155 atoms): 216 to 429 s each on 8 vCPUs (AMD EPYC, Intel Xeon).", "single points in HSE06, DD-PBE0, HISS, with the search for lower states, in our DFT code, 3 runs (155 atoms): 39 to 131 s each on one H100.", "HSE06 relaxation and single point, in our DFT code (155 atoms): 24 s on one H100.", "r²SCAN force constants by finite differences, in our DFT code, 3 runs (155 atoms): 167 to 359 s each on 8 vCPUs (AMD EPYC).", "HSE06 relaxation and single point, in our DFT code, 3 runs (155 atoms): 462 to 4,337 s each on 16 vCPUs (AMD EPYC, Intel Xeon).", "the molecule H₂ in each method, in our DFT code (2 atoms): 46 s on one H200.", "single points in HSE06, DD-PBE0, HISS, with the search for lower states, in our DFT code (155 atoms): 857 s on 16 vCPUs (AMD EPYC).", "rough r²SCAN relaxations of a search, in our DFT code (154 atoms): 11 s on one H200.", "r²SCAN relaxation and single point, in our DFT code (154 atoms): 17 s on one H200.", "single points in HSE06, DD-PBE0, HISS, with the search for lower states, in our DFT code (154 atoms): 40 s on one H200.", "HSE06 relaxation and single point, in our DFT code (154 atoms): 32 s on one H200.", "single points in r²SCAN, HSE06, DD-PBE0, HISS, with the search for lower states, in our DFT code (154 atoms): 99 s on one H200.", "single points in HSE06, with the search for lower states, in our DFT code (154 atoms): 35 s on one H200."]}